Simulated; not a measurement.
{"formula": "TlGeON", "space_group": "Pca2_1", "property": "orbital make-up of the electronic states", "method": {"name": "r²SCAN+rVV10, with Löwdin's projections of the states", "program": "our DFT code", "known_error": "In our tests on 61 crystals, our DFT code and VASP agreed within 0.05 eV on a centre and 1 point on a share nine times in ten, but another choice of orbitals often changes a share by 10 to 60% of itself, and typically moves a centre by 0.1 eV, or by 0.3 for an early metal's d and 0.7 for a metal's p."}, "notes": ["Our DFT code projects the states on free atoms' orbitals, made orthogonal by Löwdin's method, and our own script averages over energy, so counts and shares are approximate.", "A shell's centre is the mean energy of the middle 80% of its filled states, over all its element's atoms, and its marks are the means around their 10% and 90% points. Its count includes its share of the bonds, so a formally empty shell has one too.", "What a shell has below the lowest energy that is counted, as in the 2s bands of N, O and F, is left out, so its count can be short.", "Energies are from the valence-band top, and states are counted down to −12 eV, or −17 for Tl 6s and Ge 4s. A shell may have gaps between its marks, so its centre is a mean and needn't be a level. Weight in a distant band can pull a mark far out, and the centre too.", "The shares of the highest filled and the lowest empty state are means over any states that are degenerate with them. Those within 0.3 eV can differ, since a flatter band nearby can outweigh that state.", "The rest of the states lies in shells that aren't named, such as most elements' outer s, or in no orbital, as between the atoms.", "These states are calculated without spin–orbit coupling, which would split Tl 6p.", "The remaining notes are on the crystal's structure and ground state.", "The gap in r²SCAN+rVV10 is typically 20 to 30% too narrow, by our tests.", "With spin–orbit coupling a gap in r²SCAN+rVV10 is usually too narrow, so it needn't be nearer the real one than the gap without."], "structure": {"cell": {"a": 5.457, "b": 9.41, "c": 5.064}, "sites": [["Tl", "4a", 0.025, 0.1455, 0], ["Ge", "4a", 0.0775, 0.5851, 0.0348], ["O", "4a", 0.0283, 0.2456, 0.4665], ["N", "4a", 0.1099, 0.5616, 0.3974]], "relaxed_in": "r²SCAN+rVV10", "starting_structure": "a calculated one from the Open Quantum Materials Database"}, "values": {"filled_shells": {"Tl 6s": {"electrons_per_atom": 1.7, "centre_eV": -3.1, "lower_mark_eV": -5.7, "upper_mark_eV": -0.2}, "Tl 6p": {"electrons_per_atom": 0.8, "centre_eV": -2.7, "lower_mark_eV": -5.6, "upper_mark_eV": -0.6}, "Ge 4s": {"electrons_per_atom": 0.7, "centre_eV": -8.53, "lower_mark_eV": -15.6, "upper_mark_eV": -4.9}, "Ge 4p": {"electrons_per_atom": 1.1, "centre_eV": -4.43, "lower_mark_eV": -7.1, "upper_mark_eV": -2.3}, "O 2p": {"electrons_per_atom": 4.9, "centre_eV": -2.19, "lower_mark_eV": -5.2, "upper_mark_eV": -0.5}, "N 2p": {"electrons_per_atom": 4.3, "centre_eV": -3.45, "lower_mark_eV": -7.7, "upper_mark_eV": -0.9}}, "shares_within_0.3_eV_of_the_valence_band_top_percent": {"O 2p": 46, "Tl 6s": 34, "N 2p": 12, "Tl 6p": 4, "Ge 4p": 1, "the rest": 2}, "shares_within_0.3_eV_of_the_conduction_band_bottom_percent": {"Tl 6p": 68, "O 2p": 5, "Tl 6s": 4, "Ge 4p": 4, "N 2p": 4, "Ge 4s": 2, "the rest": 15}, "shares_of_the_highest_filled_state_percent": {"O 2p": 46, "Tl 6s": 39, "N 2p": 9, "Tl 6p": 2, "Ge 4p": 1, "the rest": 2}, "shares_of_the_lowest_empty_state_percent": {"Tl 6p": 71, "Ge 4p": 4, "O 2p": 3, "N 2p": 3, "Tl 6s": 2, "Ge 4s": 1, "the rest": 15}}, "ground_state": {"method": "r²SCAN+rVV10", "program": "our DFT code", "energy_above_hull_meV_per_atom": 12, "magnetic_order": "none"}, "run_times": {"this_property": ["Our DFT code, r²SCAN+rVV10 single point with density of states (16 atoms, 75 k-points, 660-point k-mesh for the density of states): 49 s on 16 vCPUs (Intel Xeon)."]}}